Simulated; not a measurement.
{"material": "amorphous Sb₂₁Ga₁₁Se₆₈", "family": "chalcogenide glasses", "design": {"Ge": 0, "As": 0, "Sb": 21, "Si": 0, "Ga": 11, "chalcogens": {"Se": 100}}, "nominal_atomic_percent": {"Sb": 21, "Ga": 11, "Se": 68.0}, "method": "One small cell of this glass, which a learned potential quenched from the melt. r²SCAN-D3 in the DFT code relaxed the atoms without spin, in a cell whose volume the potential had set, and HSE06 was run on the result. A gap lies between a cell's highest filled and lowest empty levels at Γ. The gap without tail states leaves about four orbitals per hundred atoms out of each band. The formation energy is from the elements' crystals, with no correction. The quench is many orders of magnitude faster than any real melt's, and the glass has no hydrogen or pores, so a deposited film may be denser or lighter. This composition may crystallise or unmix when it is really melted. In tests r²SCAN-D3 lowered the potential's resting cells by 20 to 75 meV/atom, so the potential's structures are approximate. No glass with Sb and without Ge was compared with measurements. In such selenides this potential has given Sb four Se at 2.72 Å, where measured Ge–Ga–Sb–Se glasses have three at 2.58 Å, so this network may be its artefact.", "check_against_measurements": "None of these values has been checked against measurements.", "atoms_in_the_cell": {"Ga": 9, "Sb": 17, "Se": 55}, "shows_crystalline_order": false, "formation_energy_ev_per_atom": -0.242, "relaxation": {"converged": true, "steps": 44, "energy_change_ev": -4.67, "largest_force_left_ev_per_angstrom": 0.065}, "structure_from_the_learned_potential": {"cubic_cell_side_angstrom": 13.299, "positions_angstrom": {"Ga": [[2.766, 10.984, 2.913], [1.932, 4.893, 9.074], [4.871, 8.867, 11.343], [8.97, 6.975, 6.51], [2.298, 9.864, 8.794], [6.994, 9.045, 4.413], [5.338, 10.123, 1.344], [0.543, 9.504, 5.445], [10.512, 6.103, 1.143]], "Sb": [[8.243, 11.026, 7.344], [10.833, 2.45, 6.582], [1.411, 4.59, 2.211], [3.098, 11.678, 12.29], [4.347, 3.67, 6.113], [8.062, 6.98, 12.217], [0.233, 3.951, 11.792], [9.528, 2.878, 0.314], [11.481, 10.035, 1.596], [5.032, 4.849, 11.066], [11.753, 9.25, 11.436], [4.225, 2.379, 2.607], [7.101, 1.623, 7.26], [0.603, 12.931, 4.911], [6.963, 12.97, 3.913], [10.413, 0.266, 2.644], [2.332, 6.861, 6.106]], "Se": [[10.324, 6.97, 8.474], [0.749, 7.482, 4.153], [5.707, 2.885, 13.103], [6.729, 3.136, 5.109], [0.859, 12.316, 2.41], [7.529, 5.191, 10.432], [7.143, 8.787, 2.074], [11.653, 4.115, 1.726], [11.72, 2.184, 10.47], [6.054, 9.089, 9.274], [0.671, 8.362, 7.691], [5.82, 7.01, 5.006], [6.707, 6.496, 7.1], [10.504, 11.662, 8.677], [4.923, 2.601, 8.436], [10.695, 7.869, 2.725], [7.123, 12.741, 9.366], [13.242, 5.819, 10.031], [4.408, 9.533, 7.692], [5.962, 10.754, 12.4], [11.602, 4.888, 5.926], [4.713, 12.368, 2.197], [3.904, 4.949, 3.121], [0.036, 8.947, 0.213], [9.321, 13.069, 10.144], [1.38, 4.503, 6.71], [8.123, 5.437, 1.094], [2.453, 9.288, 11.177], [3.826, 6.303, 9.094], [12.734, 2.071, 8.377], [12.081, 11.078, 5.286], [0.59, 12.648, 12.497], [3.705, 12.78, 10.01], [8.482, 11.729, 2.253], [11.057, 0.705, 0.183], [10.736, 6.414, 12.056], [8.896, 3.179, 8.264], [1.926, 12.238, 8.596], [8.67, 2.187, 2.679], [1.982, 2.22, 1.306], [5.953, 11.006, 5.35], [9.611, 5.391, 4.817], [9.034, 13.052, 5.782], [7.44, 1.613, 12.274], [2.27, 2.958, 10.499], [9.092, 8.583, 9.615], [2.683, 10.656, 5.304], [12.691, 11.739, 10.747], [9.836, 10.172, 12.896], [12.512, 1.77, 4.211], [3.202, 9.084, 1.558], [9.239, 9.183, 5.452], [5.111, 6.923, 12.749], [1.777, 5.776, 13.292], [3.346, 1.535, 4.983]]}}, "structure_relaxed_by_dft": {"cubic_cell_side_angstrom": 13.299, "positions_angstrom": {"Ga": [[2.675, 10.935, 3.155], [1.801, 4.471, 8.775], [4.78, 8.758, 11.426], [8.976, 7.125, 6.277], [2.424, 9.625, 8.845], [7.417, 9.187, 3.99], [5.086, 10.475, 1.243], [0.472, 9.642, 5.687], [10.418, 6.236, 1.251]], "Sb": [[7.735, 10.895, 7.031], [11.033, 2.821, 6.201], [1.322, 4.893, 2.084], [2.041, 11.077, 12.546], [4.869, 3.785, 6.446], [7.809, 6.831, 12.275], [0.447, 3.605, 11.878], [9.757, 2.78, 0.718], [11.307, 10.202, 1.445], [4.896, 4.708, 10.95], [11.842, 8.637, 11.503], [4.123, 2.69, 2.76], [7.706, 1.788, 8.048], [0.739, 13.043, 5.133], [6.402, 13.143, 4.013], [10.545, 0.123, 3.088], [2.362, 6.905, 6.033]], "Se": [[10.65, 7.133, 7.999], [0.568, 7.725, 4.267], [6.121, 2.745, 12.925], [7.288, 3.155, 5.831], [0.619, 12.088, 2.669], [7.385, 5.279, 10.259], [7.495, 9.994, 1.734], [11.691, 4.251, 1.715], [11.612, 1.779, 9.617], [5.926, 8.497, 9.355], [0.757, 8.284, 7.74], [6.573, 6.986, 4.149], [6.606, 7.098, 6.538], [9.965, 10.839, 8.873], [5.188, 2.513, 8.714], [10.567, 8.076, 2.721], [6.711, 12.858, 9.301], [12.964, 5.253, 9.925], [4.563, 9.742, 7.886], [5.521, 10.848, 12.27], [11.834, 5.218, 5.605], [4.321, 12.596, 2.257], [3.745, 5.28, 3.07], [0.049, 8.997, 0.431], [8.698, 12.212, 10.342], [1.439, 4.475, 6.404], [8.127, 5.287, 1.107], [2.286, 8.849, 11.126], [3.414, 6.172, 9.141], [12.928, 1.771, 7.647], [12.223, 11.415, 6.058], [13.229, 12.44, 11.794], [3.275, 12.475, 10.607], [7.944, 12.332, 1.956], [11.292, 0.662, 0.661], [10.783, 6.358, 12.17], [10.922, 3.993, 9.5], [1.932, 12.087, 8.746], [8.655, 2.0, 2.918], [1.736, 2.332, 1.782], [5.87, 10.805, 5.01], [9.667, 5.561, 4.621], [8.63, 13.163, 6.109], [8.066, 1.911, 12.132], [2.158, 2.599, 10.235], [9.476, 8.498, 9.512], [2.578, 10.879, 5.56], [12.895, 11.835, 9.582], [9.974, 10.071, 12.517], [12.328, 1.836, 4.146], [3.493, 8.968, 2.108], [9.355, 9.498, 5.386], [5.103, 6.792, 12.815], [1.785, 5.582, 12.894], [3.761, 1.716, 5.201]]}}, "run_times": ["a learned potential's quench at 0.5 K/ps in LAMMPS, 4 melts to a run, 4 runs (400 atoms): 4,272 to 5,873 s each on 4 vCPUs (AMD EPYC, Intel Xeon).", "a learned potential's quench of 6 small cells in LAMMPS (81 atoms): 280 s on 4 vCPUs (Intel Xeon).", "r²SCAN-D3 relaxation, 6 runs (81 atoms): 205 to 975 s each on 16 vCPUs (AMD EPYC, Intel Xeon).", "r²SCAN-D3 single point, 6 runs (81 atoms): 8 to 24 s each on 16 vCPUs (AMD EPYC, Intel Xeon).", "HSE06 single point, 6 runs (81 atoms): 29 to 48 s each on 16 vCPUs (AMD EPYC, Intel Xeon)."]}